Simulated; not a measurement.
{"formula": "C12H12Ag2CoN8", "space_group": "P-42_1c", "property": "refractive index and optical absorption", "method": {"name": "r²SCAN+rVV10 by independent particles, moved to HSE06's gap, without excitons, local fields, phonons or spin–orbit coupling", "program": "dft", "known_error": "We have no test on magnets, and in our tests on 54 other crystals with direct gaps over 1.2 eV, it missed the refractive index measured below the gap by 3% on average."}, "notes": ["In a magnet one shift for all transitions is crude, and those within an ion's own shell, which colour many such crystals, are missing.", "HSE06 can open a false gap in a magnetic chalcogenide, pnictide or intermetallic compound of V, Cr, Fe, Co or Ni that is really a metal, or make a real gap far too wide: in one of our tests three times the measured one.", "The onsets share the error of HSE06's gap. In our tests on 44 magnetic insulators of 3d metals, HSE06 missed the measured gap, mostly an edge of absorption, by 0.7 eV on average, and was usually too wide.", "The remaining notes are on the crystal's structure and ground state.", "Without a U, the gap in r²SCAN+rVV10 of a compound with moments on an open d shell can be several times too narrow.", "r²SCAN+rVV10 can choose the wrong magnetic order, or give one to a crystal that really has none."], "caution": "The crystal's structure or ground state is in some doubt; see the notes after the results.", "structure": {"cell": {"a": 11.271, "c": 5.965}, "sites": [["Ag", "4d", 0, 0.5, 0.1468], ["Co", "2a", 0, 0, 0], ["C", "8e", 0.0159, 0.2444, 0.8136], ["C", "8e", 0.1267, 0.8536, 0.6567], ["C", "8e", 0.1225, 0.7427, 0.5628], ["N", "8e", -0.0388, 0.1389, 0.8157], ["N", "8e", 0.0315, 0.6809, 0.6631], ["H", "8e", 0.0722, 0.1841, 0.3792], ["H", "8e", 0.0908, 0.2661, 0.919], ["H", "8e", 0.1766, 0.7042, 0.4327]], "relaxed_in": "r²SCAN+rVV10", "starting_structure": "a measured one from the Crystallography Open Database"}, "values": {"refractive_index_at_long_wavelengths": 1.75, "electronic_permittivity": 3.07, "refractive_index_at_589_nm": 1.78, "refractive_index_at_589_nm_by_polarisation": {"across c": 1.79, "along c": 1.77}, "birefringence_at_long_wavelengths": 0.019, "birefringence_at_589_nm": 0.017, "abbe_number": 36, "onset_of_direct_absorption_at_1_per_μm_eV": 4.45, "onset_above_band_gap_eV": 0.02, "onset_of_direct_absorption_at_10_per_μm_eV": 4.63, "direct_absorption_at_589_nm_per_μm": 0, "efficiency_of_an_ideal_solar_cell_0.5_μm_thick_by_direct_absorption_percent": 0.0}, "ground_state": {"method": "r²SCAN+rVV10", "program": "dft", "energy_above_hull_meV_per_atom": 195, "magnetic_order": "ferromagnetic", "kind_of_order_is_decided_in_this_method": false}, "notes_on_the_results": {"notes": ["Every transition is moved up by 1.88 eV, which makes the least direct gap 4.45 eV, as in HSE06. That is also its band gap, to within 0.02 eV.", "The transition across r²SCAN+rVV10's least direct gap, at Γ, is weak: its Kane energy 2|p|²/m is 0.05 eV, as a mean over polarisations (0.07 across c and 0.00 along c). Several states lie at each end, and the Kane energy is summed over those at one end. The first transition at that point whose mean Kane energy is 1 eV or more lies 1.48 eV higher.", "Some polarisation reaches 1 per μm at 4.45 eV, and at 4.58 eV all of them do, a spread of 0.13 eV. By axis, it is first reached at 4.45 eV across c and 4.58 eV along c. In between, the strongest absorption falls back to 1.2 per μm, at 4.58 eV.", "Up to 11 eV, the mean ε₂, smoothed by 0.1 eV, has 6 peaks, of which the lowest in energy and the most prominent are 0.38 at 4.6 eV, 4.5 at 7.4 eV, 5.0 at 8.1 eV and 3.5 at 9.6 eV.", "The remaining notes are on the crystal's structure and ground state.", "The crystal's relaxation moved far from the starting structure.", "The magnetic order is undecided, since the lowest states are too close to rank with confidence."]}, "run_times": {"this_property": ["HSE06 single point with band energies (70 atoms, 12 k-points, bands at 5 k-points, spin-polarised): 1.8 min on 32 vCPUs (AMD EPYC).", "r²SCAN+rVV10 single point with independent-particle optics (70 atoms, 72 k-points, 36-point k-mesh for the optics, 345 bands, k·p interpolation between the k-points, spin-polarised): 3.1 min on 16 vCPUs (AMD EPYC).", "r²SCAN+rVV10 single point with independent-particle optics (70 atoms, 72 k-points, 1 k-point for the optics, 110 empty bands, spin-polarised): 3.5 min on 16 vCPUs (AMD EPYC).", "Together these used 2.7 vCPU-hours."]}}